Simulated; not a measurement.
{"formula": "HgGa4As4Se", "space_group": "R3m", "property": "point defect", "of": {"defect": "Se vacancy"}, "method": {"name": "DD-RSH-CAM supercell at one k-point, with the atoms held where r²SCAN+rVV10 left them after a search in PBEsol, and corrected for its size", "program": "VASP 6.6.1, with our DFT code for the band gap and the permittivities, our DFT code for the step to the valence-band top, and pydefect 0.10.1 for the correction", "known_error": "Seven anion vacancies' levels were 0.2 eV from measured ones on average. Any check of this hybrid's levels against measurement, here or in the notes, used r²SCAN's step from the supercell's highest filled level to the valence-band top. None was repeated with the hybrid's own step, which is used here. That step is calculated in our DFT code, and is taken to be the same in VASP."}, "notes": ["Charges from +2 to −2 were calculated, in a supercell of 70 atoms whose images lie 10.7 Å apart. There, at one mean-value k-point, away from Γ, VASP relaxed 16 defect structures with PBEsol, and then, with r²SCAN+rVV10, the best at each charge that the defect held. A relaxation stops, often at its first step in the second functional, once it is predicted to gain under 4 meV more in the first or 8 meV in the second, and that gain is counted. One that runs out of steps may have up to 50 meV left. The size correction (after Kumagai and Oba) uses a static permittivity of 14.7 to 15.8 by axis.", "Only the nearest neighbours are listed, so longer bonds may be left out.", "The remaining notes are on the crystal's structure and ground state.", "Without spin–orbit coupling, a narrow gap in r²SCAN+rVV10 of a compound of Sb, Te, Hg or Tl can be too wide as well as too narrow.", "With spin–orbit coupling a gap in r²SCAN+rVV10 is usually too narrow, so it needn't be nearer the real one than the gap without."], "caution": "Some of these results are doubtful; see the notes after them.", "values": {"host_band_gap_eV": 1.15, "stable_charges": [2, 0, -1, -2], "transition_levels": [{"charges": "+2/0", "above_valence_band_eV": 0.18, "below_conduction_band_eV": 0.97}, {"charges": "0/-1", "above_valence_band_eV": 1.01, "below_conduction_band_eV": 0.14}, {"charges": "-1/-2", "above_valence_band_eV": 1.13, "below_conduction_band_eV": 0.02}]}, "structure": {"cell": {"a": 4.026, "c": 50.365}, "sites": [["Hg", "3a", 0, 0, 0], ["Ga", "3a", 0, 0, 0.1949], ["Ga", "3a", 0, 0, 0.3992], ["Ga", "3a", 0, 0, 0.5925], ["Ga", "3a", 0, 0, 0.7971], ["As", "3a", 0, 0, 0.0503], ["As", "3a", 0, 0, 0.2436], ["As", "3a", 0, 0, 0.4479], ["As", "3a", 0, 0, 0.8457], ["Se", "3a", 0, 0, 0.6402]], "relaxed_in": "r²SCAN+rVV10", "starting_structure": "a calculated one, made by putting other elements into a structure from the Materials Project or the Crystallography Open Database and relaxing it with the learned potential PET-OMat"}, "ground_state": {"method": "r²SCAN+rVV10", "program": "our DFT code", "energy_above_hull_meV_per_atom": 17, "magnetic_order": "none"}, "notes_on_the_results": {"notes": ["VASP then ran DD-RSH-CAM on five of the defect's structures and on the perfect cell, with the atoms held. Those are the states that were stable in r²SCAN or might become so, and the hybrid hasn't tested any other charge. The valence-band top is the perfect cell's highest level, moved by DD-RSH-CAM's own step from its k-point to the true top, and the gap of 1.2 eV is DD-RSH-CAM's by our DFT code. These values leave out spin–orbit coupling, which narrows the ground state's gap by 0.11 eV. The step from the perfect cell's highest filled level to the valence-band top is 0.22 eV, by two DD-RSH-CAM runs in our DFT code on r²SCAN+rVV10's structures: the perfect supercell at its one k-point, and the crystal's own cell on a k-mesh. Having only one k-point shifts that level, usually downwards through the exact exchange, and counting the step from it cancels that error. DD-RSH-CAM's share of exact exchange falls from 100% at short range to 8% at long range, which is the inverse of the crystal's electronic permittivity, and is half way between at 0.4 Å.", "As the Fermi level rises through the gap, the defect's charge goes from +2 to 0, then −1, then −2. (+2/0) lies 0.18 eV above the valence-band top and 0.97 eV below the conduction-band bottom. It takes more than one electron at once (negative U), and there the charge +1 lies 0.57 eV higher. (0/−1) lies 1.01 eV above the valence-band top and 0.14 eV below the conduction-band bottom. (−1/−2) lies 1.13 eV above the valence-band top and 0.02 eV below the conduction-band bottom.", "Counting from the valence-band top, the study from r²SCAN+rVV10's energies, in HSE06's gap of 1.0 eV, has (0/−1) at 0.74 eV; (−1/−2) at 0.87 eV. That puts (0/−1) 0.25 eV and (−1/−2) 0.12 eV below HSE06's conduction-band bottom.", "At a charge of +2, its nearest Ga (at first 2.40 Å away) moves about 0.45 Å outwards, and its 3 nearest Hg (at first 2.68 Å away) move about 0.3 Å outwards. At a charge of 0, one Hg atom nearby moves 1.4 Å towards the site, and then has 2 Se at 2.83 Å, 2 Hg at 2.92 Å, 1 Ga at 2.98 Å and 1 As at 3.22 Å. At a charge of −1, with one unpaired electron, one Hg atom nearby moves 1.6 Å towards the site, and then has 1 Ga at 2.71 Å, 2 Se at 2.82 Å and 2 Hg at 2.89 to 2.92 Å. At a charge of −2, one Hg atom nearby moves 1.8 Å towards the site, and then has 1 Ga at 2.52 Å, 2 Se at 2.85 Å and 2 Hg at 2.93 to 2.95 Å.", "That near the valence-band top, and at so high a charge, (+2/0) may not lie in the gap at all, given the error of the correction for the cell's size. That near the conduction-band bottom, and at so high a charge, (−1/−2) may not lie in the gap at all, given the error of the correction for the cell's size.", "The charge −1 is stable by only 0.06 eV, which is within this method's error, so it may not be stable at all."]}, "run_times": {"this_property": ["Our DFT code, r²SCAN DFPT permittivity and Born charges with their ground state (10 atoms, 196 k-points, further k-points of its own for the field's response): 2.5 min on 16 vCPUs (AMD EPYC).", "Our DFT code, RPA@r²SCAN dielectric matrix at one q-point with its ground state (10 atoms, 4 k-points, 983 empty bands, 150 eV screening cutoff): 21 s on 16 vCPUs (AMD EPYC).", "Our DFT code, DD-RSH-CAM single point (10 atoms, 100 k-points): 1.9 min on 16 vCPUs (AMD EPYC).", "Our DFT code, r²SCAN single point, 2 runs (10 atoms): 11 s (49 k-points) and 15 s (196 k-points) on 4 vCPUs (AMD EPYC).", "Our DFT code, r²SCAN single point with band energies (10 atoms, 121 k-points, bands at 88 k-points): 20 s on 16 vCPUs (AMD EPYC).", "Our DFT code, r²SCAN single point with band energies (10 atoms, 121 k-points, bands at 3 k-points): 15 s on 4 vCPUs (AMD EPYC).", "Our DFT code, HSE06 single point (10 atoms, 100 k-points): 1.9 min on 16 vCPUs (AMD EPYC).", "Our DFT code, r²SCAN single point with band energies (10 atoms, 100 k-points, bands at 4 k-points): 12 s on 4 vCPUs (AMD EPYC).", "Our DFT code, r²SCAN DFPT Γ-point phonons, permittivity and Born charges with their ground state (10 atoms, 196 k-points, further k-points of its own for the field's response): 3.1 min on 16 vCPUs (AMD EPYC).", "pydefect, finite-size charge corrections, 23 runs: 2 to 7 s each on 4 vCPUs, summing to 64 s.", "Our DFT code, DD-RSH-CAM single point of the perfect supercell for the step to the valence-band top (70 atoms, 1 k-point): 30 s on 16 vCPUs (Intel Xeon).", "Our DFT code, DD-RSH-CAM single point with band edges for the step to the valence-band top (10 atoms, 98 k-points): 34 s on 16 vCPUs (Intel Xeon).", "Its runs, timed or not, include those on the perfect crystal, and the semilocal search for the defect's structures."]}}